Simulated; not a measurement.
{"material": "amorphous Al₀.₆B₀.₄O₁.₅ on GaN", "family": "amorphous insulators on GaN and silicon carbide", "design": {"channel": "GaN", "host": "Al", "guest": "B", "share": 0.4, "nitrogen": 0}, "what": "one periodic stack of amorphous Al₀.₆B₀.₄O₁.₅ and GaN(0001), with two interfaces", "formula": "Al31Ga120B21H18N120O87", "method": "Quenched from the melt with the learned potential PET-MAD, and partly relaxed in r²SCAN with the channel's inner planes held. The barriers use this stack's line-up, HSE06 edges for the channel, and dielectric-dependent PBE0 edges for the vibrating glass. The channel is two mirrored halves, whose backs are capped with hydrogen and face each other across a gap.", "check_against_measurements": {"summary": "Barriers for holes were compared with 18 photoemission values from three groups, mostly of simple oxides on GaN. A change of insulator within one group's values was 0.63 eV off, against 1.03 eV for predicting no change, but among the metal oxides alone it was hardly better than predicting no change. Barriers for electrons failed the same check (1.6 eV off, no better than no change), and oxynitrides, the interface's own dipole and the other properties are unchecked.", "properties": {"barrier for holes": {"bar": "missed, with an error in a change of 0.63 eV, where 0.5 was allowed and predicting no change gives 1.03", "least_change_taken_as_resolved": "0.65 eV"}}, "failed": {"barrier for electrons": "an error in a change of 1.63 eV, against a bar of 0.50 and 1.60 for predicting no change"}}, "known_limit": "Against 12 measured cases on GaN and SiC, ten of this method's conduction edges were within about 0.8 eV, as often high as low. MgO's was about 3 eV too low, and that of an oxide of Al and Ti 1.5 eV too high. So a change in the barrier for electrons between insulators was no better than predicting none.", "caveats": ["By our own rule, a cell is partly crystallised if its cations' strongest Bragg peak is over half a perfect crystal's. Glassy ones have 0.15 to 0.4 of it, and some lie between.", "The hybrid's gaps of these glasses can miss those of real films by about 2 eV either way. Silica's is 9.9 eV against a measured 8.9 (Afanas'ev and Stesmans, 2000), and MgO's barriers on GaN are 2.3 eV for holes and 0.1 for electrons, against a measured 1.2 and 2.8 (Supardan and colleagues, 2019)."], "against_photoemission": "This very pair wasn't compared. In the check's Al₂O₃ on GaN, the insulator's conduction edge over the channel's valence edge is 0.13 eV above the median of 3 series of measurements (whose values span 0.8 eV), and the barrier for holes is within 0.1 eV of the median of 2 series of measurements (whose values span 0.8 eV). In the check's Al₀.₆₄Ti₀.₃₆O₁.₆₈ on GaN, the insulator's conduction edge over the channel's valence edge is 1.55 eV above one group's measured value, and the barrier for holes is 0.66 eV above one group's measured value. This design may miss by another amount.", "quench_ps": 14.4, "partly_crystallised": false, "strongest_bragg_peak_of_the_cations": 0.25, "barriers_ev": {"electrons": 3.653, "holes": 1.517}, "r2scan_gap_at_one_k_point_ev": 1.421, "largest_force_left_ev_angstrom": 0.828, "structure_from_learned_potential": {"lattice_angstrom": [[9.567, 5.524, 0.0], [-9.567, 5.524, 0.0], [0.0, 0.0, 45.882]], "sites_fractional": [["Ga", 0.0012, 0.5028, 0.6103], ["Ga", 0.1594, 0.8341, 0.6103], ["Ga", 0.9952, 0.9988, 0.6103], ["Ga", 0.1689, 0.338, 0.6134], ["Ga", 0.3262, 0.6594, 0.6128], ["Ga", 0.3425, 0.1908, 0.6136], ["Ga", 0.5007, 0.4983, 0.615], ["Ga", 0.6633, 0.832, 0.6089], ["Ga", 0.4966, 0.001, 0.6109], ["Ga", 0.6733, 0.3417, 0.6092], ["Ga", 0.8232, 0.6573, 0.6111], ["Ga", 0.8346, 0.1668, 0.6111], ["N", 0.168, 0.6716, 0.5971], ["N", 0.3319, 0.0094, 0.6003], ["N", 0.1649, 0.1679, 0.5992], ["N", 0.3355, 0.4995, 0.5979], ["N", 0.4928, 0.8318, 0.5989], ["N", 0.5095, 0.3407, 0.5958], ["N", 0.6615, 0.6664, 0.5969], ["N", 0.8295, 0.0004, 0.5966], ["N", 0.6657, 0.1657, 0.5981], ["N", 0.8387, 0.5023, 0.5953], ["N", 0.9893, 0.8298, 0.597], ["N", 0.9991, 0.3329, 0.5979], ["Ga", 0.1672, 0.6671, 0.5549], ["Ga", 0.3331, 0.0023, 0.5558], ["Ga", 0.1671, 0.1677, 0.5557], ["Ga", 0.3345, 0.4999, 0.5558], ["Ga", 0.4981, 0.8322, 0.5552], ["Ga", 0.5011, 0.335, 0.5545], ["Ga", 0.6653, 0.6651, 0.555], ["Ga", 0.8329, 0.0002, 0.5543], ["Ga", 0.6669, 0.1668, 0.555], ["Ga", 0.8343, 0.5007, 0.5539], ["Ga", 0.9975, 0.8321, 0.5547], ["Ga", 0.0004, 0.3334, 0.5552], ["N", 0.0, 0.5, 0.541], ["N", 0.1667, 0.8333, 0.541], ["N", 0.0, 0.0, 0.541], ["N", 0.1667, 0.3333, 0.541], ["N", 0.3333, 0.6667, 0.541], ["N", 0.3333, 0.1667, 0.541], ["N", 0.5, 0.5, 0.541], ["N", 0.6667, 0.8333, 0.541], ["N", 0.5, 0.0, 0.541], ["N", 0.6667, 0.3333, 0.541], ["N", 0.8333, 0.6667, 0.541], ["N", 0.8333, 0.1667, 0.541], ["Ga", 0.0, 0.5, 0.4983], ["Ga", 0.1667, 0.8333, 0.4983], ["Ga", 0.0, 0.0, 0.4983], ["Ga", 0.1667, 0.3333, 0.4983], ["Ga", 0.3333, 0.6667, 0.4983], ["Ga", 0.3333, 0.1667, 0.4983], ["Ga", 0.5, 0.5, 0.4983], ["Ga", 0.6667, 0.8333, 0.4983], ["Ga", 0.5, 0.0, 0.4983], ["Ga", 0.6667, 0.3333, 0.4983], ["Ga", 0.8333, 0.6667, 0.4983], ["Ga", 0.8333, 0.1667, 0.4983], ["N", 0.1667, 0.6667, 0.4844], ["N", 0.3333, 1.0, 0.4844], ["N", 0.1667, 0.1667, 0.4844], ["N", 0.3333, 0.5, 0.4844], ["N", 0.5, 0.8333, 0.4844], ["N", 0.5, 0.3333, 0.4844], ["N", 0.6667, 0.6667, 0.4844], ["N", 0.8333, 1.0, 0.4844], ["N", 0.6667, 0.1667, 0.4844], ["N", 0.8333, 0.5, 0.4844], ["N", 0.0, 0.8333, 0.4844], ["N", 1.0, 0.3333, 0.4844], ["Ga", 0.1667, 0.6667, 0.4417], ["Ga", 0.3333, 1.0, 0.4417], ["Ga", 0.1667, 0.1667, 0.4417], ["Ga", 0.3333, 0.5, 0.4417], ["Ga", 0.5, 0.8333, 0.4417], ["Ga", 0.5, 0.3333, 0.4417], ["Ga", 0.6667, 0.6667, 0.4417], ["Ga", 0.8333, 1.0, 0.4417], ["Ga", 0.6667, 0.1667, 0.4417], ["Ga", 0.8333, 0.5, 0.4417], ["Ga", 0.0, 0.8333, 0.4417], ["Ga", 1.0, 0.3333, 0.4417], ["N", 0.0, 0.5, 0.4278], ["N", 0.1667, 0.8333, 0.4278], ["N", 0.0, 0.0, 0.4278], ["N", 0.1667, 0.3333, 0.4278], ["N", 0.3333, 0.6667, 0.4278], ["N", 0.3333, 0.1667, 0.4278], ["N", 0.5, 0.5, 0.4278], ["N", 0.6667, 0.8333, 0.4278], ["N", 0.5, 0.0, 0.4278], ["N", 0.6667, 0.3333, 0.4278], ["N", 0.8333, 0.6667, 0.4278], ["N", 0.8333, 0.1667, 0.4278], ["Ga", 0.0, 0.5, 0.3851], ["Ga", 0.1667, 0.8333, 0.3851], ["Ga", 0.0, 0.0, 0.3851], ["Ga", 0.1667, 0.3333, 0.3851], ["Ga", 0.3333, 0.6667, 0.3851], ["Ga", 0.3333, 0.1667, 0.3851], ["Ga", 0.5, 0.5, 0.3851], ["Ga", 0.6667, 0.8333, 0.3851], ["Ga", 0.5, 0.0, 0.3851], ["Ga", 0.6667, 0.3333, 0.3851], ["Ga", 0.8333, 0.6667, 0.3851], ["Ga", 0.8333, 0.1667, 0.3851], ["N", 0.1667, 0.6667, 0.3711], ["N", 0.3333, 1.0, 0.3711], ["N", 0.1667, 0.1667, 0.3711], ["N", 0.3333, 0.5, 0.3711], ["N", 0.5, 0.8333, 0.3711], ["N", 0.5, 0.3333, 0.3711], ["N", 0.6667, 0.6667, 0.3711], ["N", 0.8333, 1.0, 0.3711], ["N", 0.6667, 0.1667, 0.3711], ["N", 0.8333, 0.5, 0.3711], ["N", 0.0, 0.8333, 0.3711], ["N", 1.0, 0.3333, 0.3711], ["H", 0.3333, 1.0, 0.3489], ["H", 0.1667, 0.1667, 0.3489], ["H", 0.3333, 0.5, 0.3489], ["H", 0.5, 0.8333, 0.3489], ["H", 0.6667, 0.6667, 0.3489], ["H", 0.6667, 0.1667, 0.3489], ["H", 0.8333, 0.5, 0.3489], ["H", 0.0, 0.8333, 0.3489], ["H", 1.0, 0.3333, 0.3489], ["Ga", 0.0047, 0.4974, 0.9975], ["Ga", 0.1612, 0.8229, 0.9989], ["Ga", 0.0063, 0.9958, 0.9985], ["Ga", 0.1667, 0.333, 0.0038], ["Ga", 0.339, 0.6672, 0.0005], ["Ga", 0.3347, 0.1712, 0.005], ["Ga", 0.5033, 0.4974, 0.001], ["Ga", 0.6658, 0.8273, 0.0014], ["Ga", 0.5058, 0.0023, 0.9996], ["Ga", 0.6527, 0.3183, 0.9982], ["Ga", 0.831, 0.6642, 0.0], ["Ga", 0.83, 0.1627, 0.9999], ["N", 0.1685, 0.6628, 0.0136], ["N", 0.3312, 0.995, 0.0119], ["N", 0.1633, 0.1642, 0.0155], ["N", 0.3361, 0.4996, 0.0144], ["N", 0.5009, 0.8318, 0.0149], ["N", 0.5031, 0.3348, 0.0165], ["N", 0.6674, 0.6647, 0.0164], ["N", 0.8375, 0.9964, 0.0119], ["N", 0.6678, 0.1645, 0.0153], ["N", 0.8307, 0.4916, 0.0097], ["N", 0.0004, 0.8295, 0.0138], ["N", 0.9967, 0.3305, 0.0135], ["Ga", 0.1669, 0.6662, 0.0563], ["Ga", 0.3332, 0.9979, 0.0561], ["Ga", 0.1654, 0.1657, 0.0577], ["Ga", 0.3351, 0.501, 0.057], ["Ga", 0.5002, 0.8331, 0.0569], ["Ga", 0.502, 0.335, 0.0579], ["Ga", 0.6669, 0.6666, 0.0575], ["Ga", 0.8342, 0.9994, 0.0558], ["Ga", 0.6667, 0.1666, 0.0569], ["Ga", 0.8326, 0.4983, 0.055], ["Ga", 1.0, 0.8331, 0.0564], ["Ga", 0.9985, 0.3332, 0.0565], ["N", 0.0, 0.5, 0.0706], ["N", 0.1667, 0.8333, 0.0706], ["N", 0.0, 0.0, 0.0706], ["N", 0.1667, 0.3333, 0.0706], ["N", 0.3333, 0.6667, 0.0706], ["N", 0.3333, 0.1667, 0.0706], ["N", 0.5, 0.5, 0.0706], ["N", 0.6667, 0.8333, 0.0706], ["N", 0.5, 0.0, 0.0706], ["N", 0.6667, 0.3333, 0.0706], ["N", 0.8333, 0.6667, 0.0706], ["N", 0.8333, 0.1667, 0.0706], ["Ga", 0.0, 0.5, 0.1132], ["Ga", 0.1667, 0.8333, 0.1132], ["Ga", 0.0, 0.0, 0.1132], ["Ga", 0.1667, 0.3333, 0.1132], ["Ga", 0.3333, 0.6667, 0.1132], ["Ga", 0.3333, 0.1667, 0.1132], ["Ga", 0.5, 0.5, 0.1132], ["Ga", 0.6667, 0.8333, 0.1132], ["Ga", 0.5, 0.0, 0.1132], ["Ga", 0.6667, 0.3333, 0.1132], ["Ga", 0.8333, 0.6667, 0.1132], ["Ga", 0.8333, 0.1667, 0.1132], ["N", 0.1667, 0.6667, 0.1272], ["N", 0.3333, 1.0, 0.1272], ["N", 0.1667, 0.1667, 0.1272], ["N", 0.3333, 0.5, 0.1272], ["N", 0.5, 0.8333, 0.1272], ["N", 0.5, 0.3333, 0.1272], ["N", 0.6667, 0.6667, 0.1272], ["N", 0.8333, 1.0, 0.1272], ["N", 0.6667, 0.1667, 0.1272], ["N", 0.8333, 0.5, 0.1272], ["N", 0.0, 0.8333, 0.1272], ["N", 1.0, 0.3333, 0.1272], ["Ga", 0.1667, 0.6667, 0.1698], ["Ga", 0.3333, 1.0, 0.1698], ["Ga", 0.1667, 0.1667, 0.1698], ["Ga", 0.3333, 0.5, 0.1698], ["Ga", 0.5, 0.8333, 0.1698], ["Ga", 0.5, 0.3333, 0.1698], ["Ga", 0.6667, 0.6667, 0.1698], ["Ga", 0.8333, 1.0, 0.1698], ["Ga", 0.6667, 0.1667, 0.1698], ["Ga", 0.8333, 0.5, 0.1698], ["Ga", 0.0, 0.8333, 0.1698], ["Ga", 1.0, 0.3333, 0.1698], ["N", 0.0, 0.5, 0.1838], ["N", 0.1667, 0.8333, 0.1838], ["N", 0.0, 0.0, 0.1838], ["N", 0.1667, 0.3333, 0.1838], ["N", 0.3333, 0.6667, 0.1838], ["N", 0.3333, 0.1667, 0.1838], ["N", 0.5, 0.5, 0.1838], ["N", 0.6667, 0.8333, 0.1838], ["N", 0.5, 0.0, 0.1838], ["N", 0.6667, 0.3333, 0.1838], ["N", 0.8333, 0.6667, 0.1838], ["N", 0.8333, 0.1667, 0.1838], ["Ga", 0.0, 0.5, 0.2264], ["Ga", 0.1667, 0.8333, 0.2264], ["Ga", 0.0, 0.0, 0.2264], ["Ga", 0.1667, 0.3333, 0.2264], ["Ga", 0.3333, 0.6667, 0.2264], ["Ga", 0.3333, 0.1667, 0.2264], ["Ga", 0.5, 0.5, 0.2264], ["Ga", 0.6667, 0.8333, 0.2264], ["Ga", 0.5, 0.0, 0.2264], ["Ga", 0.6667, 0.3333, 0.2264], ["Ga", 0.8333, 0.6667, 0.2264], ["Ga", 0.8333, 0.1667, 0.2264], ["N", 0.1667, 0.6667, 0.2404], ["N", 0.3333, 1.0, 0.2404], ["N", 0.1667, 0.1667, 0.2404], ["N", 0.3333, 0.5, 0.2404], ["N", 0.5, 0.8333, 0.2404], ["N", 0.5, 0.3333, 0.2404], ["N", 0.6667, 0.6667, 0.2404], ["N", 0.8333, 1.0, 0.2404], ["N", 0.6667, 0.1667, 0.2404], ["N", 0.8333, 0.5, 0.2404], ["N", 0.0, 0.8333, 0.2404], ["N", 1.0, 0.3333, 0.2404], ["H", 0.3333, 1.0, 0.2626], ["H", 0.1667, 0.1667, 0.2626], ["H", 0.3333, 0.5, 0.2626], ["H", 0.5, 0.8333, 0.2626], ["H", 0.6667, 0.6667, 0.2626], ["H", 0.6667, 0.1667, 0.2626], ["H", 0.8333, 0.5, 0.2626], ["H", 0.0, 0.8333, 0.2626], ["H", 1.0, 0.3333, 0.2626], ["Al", 0.7872, 0.9887, 0.6722], ["O", 0.1791, 0.501, 0.6941], ["O", 0.1242, 0.0273, 0.8325], ["O", 0.1762, 0.183, 0.7276], ["O", 0.8574, 0.5379, 0.6831], ["O", 0.7985, 0.1459, 0.9605], ["O", 0.2316, 0.4873, 0.908], ["O", 0.3521, 0.6606, 0.9588], ["Al", 0.9127, 0.8854, 0.7332], ["O", 0.7567, 0.0287, 0.8682], ["B", 0.1628, 0.8148, 0.8881], ["B", 0.6836, 0.0419, 0.9484], ["O", 0.9503, 0.4623, 0.7289], ["B", 0.6665, 0.658, 0.9594], ["O", 0.9957, 0.8048, 0.7209], ["Al", 0.4512, 0.4217, 0.6762], ["B", 0.0434, 0.1487, 0.7357], ["O", 0.9509, 0.5959, 0.8257], ["O", 0.9049, 0.6106, 0.7614], ["O", 0.1803, 0.4479, 0.752], ["O", 0.2903, 0.6275, 0.6522], ["O", 0.9182, 0.0294, 0.8264], ["B", 0.0004, 0.9883, 0.6757], ["B", 0.4193, 0.7693, 0.8442], ["O", 0.6722, 0.541, 0.8529], ["Al", 0.5288, 0.4188, 0.7781], ["O", 0.2192, 0.216, 0.9121], ["B", 0.205, 0.497, 0.664], ["O", 0.7049, 0.0546, 0.8026], ["O", 0.158, 0.8071, 0.8052], ["Al", 0.5938, 0.9633, 0.8876], ["O", 0.9799, 0.2163, 0.7232], ["Al", 0.0633, 0.3941, 0.7217], ["O", 0.8755, 0.5181, 0.9206], ["O", 0.1902, 0.7273, 0.7409], ["O", 0.5544, 0.2053, 0.9658], ["B", 0.5001, 0.2145, 0.8154], ["O", 0.6497, 0.3792, 0.7514], ["O", 0.6516, 0.794, 0.8124], ["O", 0.728, 0.5641, 0.6445], ["Al", 0.0373, 0.6347, 0.9332], ["O", 0.454, 0.7825, 0.9035], ["O", 0.3398, 0.0397, 0.9411], ["O", 0.389, 0.6679, 0.7289], ["O", 0.9484, 0.0043, 0.6498], ["O", 0.3847, 0.4362, 0.7082], ["O", 0.5283, 0.8861, 0.8481], ["O", 0.1084, 0.8352, 0.6481], ["O", 0.4199, 0.8525, 0.7859], ["O", 0.5122, 0.5828, 0.6546], ["Al", 0.6776, 0.1816, 0.6643], ["Al", 0.7776, 0.2338, 0.8094], ["O", 0.6195, 0.0881, 0.7466], ["O", 0.8023, 0.138, 0.6528], ["O", 0.6659, 0.8347, 0.6506], ["Al", 0.228, 0.3336, 0.8867], ["O", 0.8736, 0.3184, 0.8997], ["O", 0.1593, 0.37, 0.6521], ["Al", 0.8089, 0.6302, 0.8307], ["O", 0.5064, 0.5665, 0.7687], ["B", 0.3136, 0.234, 0.7344], ["Al", 0.8839, 0.2109, 0.8744], ["B", 0.4243, 0.1614, 0.9548], ["O", 0.6352, 0.7699, 0.9605], ["O", 0.1098, 0.7836, 0.9589], ["B", 0.7312, 0.4758, 0.6663], ["Al", 0.2003, 0.2075, 0.9478], ["Al", 0.1555, 0.9398, 0.9384], ["O", 0.6209, 0.7321, 0.6958], ["O", 0.1771, 0.3415, 0.9629], ["O", 0.8039, 0.698, 0.962], ["O", 0.7241, 0.575, 0.7938], ["Al", 0.2601, 0.6859, 0.7079], ["Al", 0.2361, 0.9592, 0.8309], ["B", 0.9889, 0.5768, 0.6727], ["Al", 0.5731, 0.302, 0.717], ["O", 0.0678, 0.5211, 0.9578], ["O", 0.5512, 0.9597, 0.963], ["Al", 0.3637, 0.4975, 0.7417], ["O", 0.8936, 0.3472, 0.7818], ["O", 0.8981, 0.9556, 0.6967], ["B", 0.8125, 0.6487, 0.7712], ["Al", 0.5874, 0.9633, 0.7744], ["O", 0.3554, 0.2329, 0.9657], ["Al", 0.0157, 0.6641, 0.7262], ["O", 0.5229, 0.0183, 0.6544], ["O", 0.1346, 0.3267, 0.8058], ["O", 0.6651, 0.3326, 0.9031], ["O", 0.4163, 0.8456, 0.6937], ["O", 0.3667, 0.3244, 0.758], ["B", 0.9834, 0.9487, 0.8302], ["Al", 0.7275, 0.9527, 0.8306], ["B", 0.6583, 0.0965, 0.719], ["O", 0.1647, 0.6954, 0.9019], ["B", 0.5692, 0.2223, 0.8857], ["O", 0.0965, 0.6682, 0.6911], ["O", 0.5531, 0.0927, 0.8886], ["O", 0.0922, 0.8597, 0.9051], ["Al", 0.8285, 0.4233, 0.7574], ["O", 0.3958, 0.194, 0.7198], ["O", 0.5573, 0.5259, 0.9623], ["O", 0.6098, 0.4199, 0.687], ["O", 0.8934, 0.2598, 0.8372], ["O", 0.3857, 0.316, 0.6448], ["O", 0.3966, 0.0805, 0.8168], ["B", 0.5977, 0.7101, 0.6671], ["Al", 0.0343, 0.2139, 0.8316], ["B", 0.8051, 0.3891, 0.9076], ["O", 0.1295, 0.0116, 0.6803], ["O", 0.7957, 0.7535, 0.7598], ["O", 0.2274, 0.863, 0.8628], ["O", 0.1337, 0.5961, 0.7961], ["O", 0.4753, 0.3312, 0.8129], ["O", 0.6294, 0.8549, 0.7528], ["Al", 0.5491, 0.8115, 0.7174], ["O", 0.9677, 0.0358, 0.7529], ["Al", 0.5117, 0.8037, 0.9407], ["O", 0.4919, 0.2489, 0.8669], ["B", 0.4144, 0.9395, 0.6747], ["B", 0.0699, 0.662, 0.8114], ["Al", 0.5046, 0.4016, 0.8522], ["B", 0.1801, 0.9331, 0.6683], ["Al", 0.2911, 0.6482, 0.8898], ["O", 0.3099, 0.6555, 0.8509], ["O", 0.3674, 0.4203, 0.8644], ["O", 0.0075, 0.5144, 0.6496], ["Al", 0.6379, 0.736, 0.7777], ["Al", 0.0865, 0.4213, 0.7851], ["O", 0.7023, 0.3359, 0.6495], ["O", 0.0606, 0.2435, 0.8699], ["O", 0.6588, 0.2049, 0.7023], ["O", 0.6382, 0.2587, 0.8112], ["Al", 0.2503, 0.7613, 0.7767], ["O", 0.6803, 0.0011, 0.7032], ["O", 0.906, 0.8104, 0.8324], ["O", 0.6732, 0.9718, 0.9233], ["O", 0.3138, 0.9722, 0.6758], ["Al", 0.2073, 0.4972, 0.9456], ["O", 0.0834, 0.0294, 0.9596]]}, "structure_after_r2scan": {"lattice_angstrom": [[9.567, 5.524, 0.0], [-9.567, 5.524, 0.0], [0.0, 0.0, 45.882]], "sites_fractional": [["Ga", 0.0012, 0.5035, 0.6115], ["Ga", 0.1585, 0.8321, 0.6106], ["Ga", 0.9957, 0.9984, 0.6108], ["Ga", 0.1689, 0.3382, 0.6135], ["Ga", 0.3271, 0.6596, 0.6127], ["Ga", 0.3412, 0.1885, 0.6137], ["Ga", 0.5011, 0.4977, 0.6149], ["Ga", 0.6638, 0.831, 0.6096], ["Ga", 0.4968, 0.0005, 0.6114], ["Ga", 0.6735, 0.3403, 0.6105], ["Ga", 0.8227, 0.6551, 0.6116], ["Ga", 0.8342, 0.1656, 0.612], ["N", 0.1678, 0.6705, 0.5972], ["N", 0.3315, 0.0078, 0.6006], ["N", 0.1644, 0.1679, 0.5992], ["N", 0.3362, 0.4993, 0.5979], ["N", 0.4943, 0.8321, 0.5991], ["N", 0.5099, 0.3398, 0.5963], ["N", 0.6623, 0.6659, 0.5972], ["N", 0.8298, 0.0, 0.5972], ["N", 0.6659, 0.165, 0.5986], ["N", 0.8383, 0.5004, 0.5958], ["N", 0.9889, 0.829, 0.5973], ["N", 0.9981, 0.3331, 0.5986], ["Ga", 0.1669, 0.6668, 0.555], ["Ga", 0.3331, 0.0021, 0.556], ["Ga", 0.1668, 0.1676, 0.5558], ["Ga", 0.3344, 0.4997, 0.5557], ["Ga", 0.4983, 0.8323, 0.5554], ["Ga", 0.5016, 0.3351, 0.5548], ["Ga", 0.6656, 0.6654, 0.5551], ["Ga", 0.8329, 0.0003, 0.5547], ["Ga", 0.667, 0.167, 0.5553], ["Ga", 0.8344, 0.5003, 0.5543], ["Ga", 0.9973, 0.8321, 0.5549], ["Ga", 0.0001, 0.3335, 0.5557], ["N", 0.0, 0.5, 0.541], ["N", 0.1667, 0.8333, 0.541], ["N", 0.0, 0.0, 0.541], ["N", 0.1667, 0.3333, 0.541], ["N", 0.3333, 0.6667, 0.541], ["N", 0.3333, 0.1667, 0.541], ["N", 0.5, 0.5, 0.541], ["N", 0.6667, 0.8333, 0.541], ["N", 0.5, 0.0, 0.541], ["N", 0.6667, 0.3333, 0.541], ["N", 0.8333, 0.6667, 0.541], ["N", 0.8333, 0.1667, 0.541], ["Ga", 0.0, 0.5, 0.4983], ["Ga", 0.1667, 0.8333, 0.4983], ["Ga", 0.0, 0.0, 0.4983], ["Ga", 0.1667, 0.3333, 0.4983], ["Ga", 0.3333, 0.6667, 0.4983], ["Ga", 0.3333, 0.1667, 0.4983], ["Ga", 0.5, 0.5, 0.4983], ["Ga", 0.6667, 0.8333, 0.4983], ["Ga", 0.5, 0.0, 0.4983], ["Ga", 0.6667, 0.3333, 0.4983], ["Ga", 0.8333, 0.6667, 0.4983], ["Ga", 0.8333, 0.1667, 0.4983], ["N", 0.1667, 0.6667, 0.4844], ["N", 0.3333, 1.0, 0.4844], ["N", 0.1667, 0.1667, 0.4844], ["N", 0.3333, 0.5, 0.4844], ["N", 0.5, 0.8333, 0.4844], ["N", 0.5, 0.3333, 0.4844], ["N", 0.6667, 0.6667, 0.4844], ["N", 0.8333, 1.0, 0.4844], ["N", 0.6667, 0.1667, 0.4844], ["N", 0.8333, 0.5, 0.4844], ["N", 0.0, 0.8333, 0.4844], ["N", 1.0, 0.3333, 0.4844], ["Ga", 0.1667, 0.6667, 0.4417], ["Ga", 0.3333, 1.0, 0.4417], ["Ga", 0.1667, 0.1667, 0.4417], ["Ga", 0.3333, 0.5, 0.4417], ["Ga", 0.5, 0.8333, 0.4417], ["Ga", 0.5, 0.3333, 0.4417], ["Ga", 0.6667, 0.6667, 0.4417], ["Ga", 0.8333, 1.0, 0.4417], ["Ga", 0.6667, 0.1667, 0.4417], ["Ga", 0.8333, 0.5, 0.4417], ["Ga", 0.0, 0.8333, 0.4417], ["Ga", 1.0, 0.3333, 0.4417], ["N", 0.0, 0.5, 0.4278], ["N", 0.1667, 0.8333, 0.4278], ["N", 0.0, 0.0, 0.4278], ["N", 0.1667, 0.3333, 0.4278], ["N", 0.3333, 0.6667, 0.4278], ["N", 0.3333, 0.1667, 0.4278], ["N", 0.5, 0.5, 0.4278], ["N", 0.6667, 0.8333, 0.4278], ["N", 0.5, 0.0, 0.4278], ["N", 0.6667, 0.3333, 0.4278], ["N", 0.8333, 0.6667, 0.4278], ["N", 0.8333, 0.1667, 0.4278], ["Ga", 0.0, 0.5, 0.3851], ["Ga", 0.1667, 0.8333, 0.3851], ["Ga", 0.0, 0.0, 0.3851], ["Ga", 0.1667, 0.3333, 0.3851], ["Ga", 0.3333, 0.6667, 0.3851], ["Ga", 0.3333, 0.1667, 0.3851], ["Ga", 0.5, 0.5, 0.3851], ["Ga", 0.6667, 0.8333, 0.3851], ["Ga", 0.5, 0.0, 0.3851], ["Ga", 0.6667, 0.3333, 0.3851], ["Ga", 0.8333, 0.6667, 0.3851], ["Ga", 0.8333, 0.1667, 0.3851], ["N", 0.1667, 0.6667, 0.3711], ["N", 0.3333, 1.0, 0.3711], ["N", 0.1667, 0.1667, 0.3711], ["N", 0.3333, 0.5, 0.3711], ["N", 0.5, 0.8333, 0.3711], ["N", 0.5, 0.3333, 0.3711], ["N", 0.6667, 0.6667, 0.3711], ["N", 0.8333, 1.0, 0.3711], ["N", 0.6667, 0.1667, 0.3711], ["N", 0.8333, 0.5, 0.3711], ["N", 0.0, 0.8333, 0.3711], ["N", 1.0, 0.3333, 0.3711], ["H", 0.3333, 1.0, 0.3489], ["H", 0.1667, 0.1667, 0.3489], ["H", 0.3333, 0.5, 0.3489], ["H", 0.5, 0.8333, 0.3489], ["H", 0.6667, 0.6667, 0.3489], ["H", 0.6667, 0.1667, 0.3489], ["H", 0.8333, 0.5, 0.3489], ["H", 0.0, 0.8333, 0.3489], ["H", 1.0, 0.3333, 0.3489], ["Ga", 0.0066, 0.5012, 0.9956], ["Ga", 0.1626, 0.825, 0.999], ["Ga", 0.007, 0.9986, 0.9979], ["Ga", 0.1676, 0.3371, 0.0023], ["Ga", 0.34, 0.6691, 0.9992], ["Ga", 0.335, 0.1738, 0.0044], ["Ga", 0.5042, 0.4994, 0.0003], ["Ga", 0.6662, 0.8291, 0.0007], ["Ga", 0.506, 0.0033, 0.9991], ["Ga", 0.6526, 0.3199, 0.9976], ["Ga", 0.8321, 0.6668, 0.9995], ["Ga", 0.8301, 0.165, 0.9991], ["N", 0.1697, 0.664, 0.0132], ["N", 0.3323, 0.9979, 0.0118], ["N", 0.1639, 0.1678, 0.0149], ["N", 0.3372, 0.502, 0.0138], ["N", 0.5015, 0.833, 0.0145], ["N", 0.5035, 0.3369, 0.0162], ["N", 0.668, 0.6667, 0.016], ["N", 0.8378, 0.9985, 0.0116], ["N", 0.6675, 0.1658, 0.0149], ["N", 0.832, 0.4939, 0.0091], ["N", 0.0012, 0.8323, 0.0137], ["N", 0.9975, 0.3336, 0.0126], ["Ga", 0.167, 0.6659, 0.0559], ["Ga", 0.3335, 0.9985, 0.0559], ["Ga", 0.1653, 0.1665, 0.0572], ["Ga", 0.3351, 0.5013, 0.0565], ["Ga", 0.5, 0.8329, 0.0566], ["Ga", 0.5022, 0.3354, 0.0576], ["Ga", 0.6668, 0.6668, 0.0572], ["Ga", 0.8342, 0.9997, 0.0555], ["Ga", 0.6666, 0.1668, 0.0566], ["Ga", 0.833, 0.4985, 0.0546], ["Ga", 0.9998, 0.8334, 0.0562], ["Ga", 0.9987, 0.3337, 0.0559], ["N", 0.0, 0.5, 0.0706], ["N", 0.1667, 0.8333, 0.0706], ["N", 0.0, 0.0, 0.0706], ["N", 0.1667, 0.3333, 0.0706], ["N", 0.3333, 0.6667, 0.0706], ["N", 0.3333, 0.1667, 0.0706], ["N", 0.5, 0.5, 0.0706], ["N", 0.6667, 0.8333, 0.0706], ["N", 0.5, 0.0, 0.0706], ["N", 0.6667, 0.3333, 0.0706], ["N", 0.8333, 0.6667, 0.0706], ["N", 0.8333, 0.1667, 0.0706], ["Ga", 0.0, 0.5, 0.1132], ["Ga", 0.1667, 0.8333, 0.1132], ["Ga", 0.0, 0.0, 0.1132], ["Ga", 0.1667, 0.3333, 0.1132], ["Ga", 0.3333, 0.6667, 0.1132], ["Ga", 0.3333, 0.1667, 0.1132], ["Ga", 0.5, 0.5, 0.1132], ["Ga", 0.6667, 0.8333, 0.1132], ["Ga", 0.5, 0.0, 0.1132], ["Ga", 0.6667, 0.3333, 0.1132], ["Ga", 0.8333, 0.6667, 0.1132], ["Ga", 0.8333, 0.1667, 0.1132], ["N", 0.1667, 0.6667, 0.1272], ["N", 0.3333, 1.0, 0.1272], ["N", 0.1667, 0.1667, 0.1272], ["N", 0.3333, 0.5, 0.1272], ["N", 0.5, 0.8333, 0.1272], ["N", 0.5, 0.3333, 0.1272], ["N", 0.6667, 0.6667, 0.1272], ["N", 0.8333, 1.0, 0.1272], ["N", 0.6667, 0.1667, 0.1272], ["N", 0.8333, 0.5, 0.1272], ["N", 0.0, 0.8333, 0.1272], ["N", 1.0, 0.3333, 0.1272], ["Ga", 0.1667, 0.6667, 0.1698], ["Ga", 0.3333, 1.0, 0.1698], ["Ga", 0.1667, 0.1667, 0.1698], ["Ga", 0.3333, 0.5, 0.1698], ["Ga", 0.5, 0.8333, 0.1698], ["Ga", 0.5, 0.3333, 0.1698], ["Ga", 0.6667, 0.6667, 0.1698], ["Ga", 0.8333, 1.0, 0.1698], ["Ga", 0.6667, 0.1667, 0.1698], ["Ga", 0.8333, 0.5, 0.1698], ["Ga", 0.0, 0.8333, 0.1698], ["Ga", 1.0, 0.3333, 0.1698], ["N", 0.0, 0.5, 0.1838], ["N", 0.1667, 0.8333, 0.1838], ["N", 0.0, 0.0, 0.1838], ["N", 0.1667, 0.3333, 0.1838], ["N", 0.3333, 0.6667, 0.1838], ["N", 0.3333, 0.1667, 0.1838], ["N", 0.5, 0.5, 0.1838], ["N", 0.6667, 0.8333, 0.1838], ["N", 0.5, 0.0, 0.1838], ["N", 0.6667, 0.3333, 0.1838], ["N", 0.8333, 0.6667, 0.1838], ["N", 0.8333, 0.1667, 0.1838], ["Ga", 0.0, 0.5, 0.2264], ["Ga", 0.1667, 0.8333, 0.2264], ["Ga", 0.0, 0.0, 0.2264], ["Ga", 0.1667, 0.3333, 0.2264], ["Ga", 0.3333, 0.6667, 0.2264], ["Ga", 0.3333, 0.1667, 0.2264], ["Ga", 0.5, 0.5, 0.2264], ["Ga", 0.6667, 0.8333, 0.2264], ["Ga", 0.5, 0.0, 0.2264], ["Ga", 0.6667, 0.3333, 0.2264], ["Ga", 0.8333, 0.6667, 0.2264], ["Ga", 0.8333, 0.1667, 0.2264], ["N", 0.1667, 0.6667, 0.2404], ["N", 0.3333, 1.0, 0.2404], ["N", 0.1667, 0.1667, 0.2404], ["N", 0.3333, 0.5, 0.2404], ["N", 0.5, 0.8333, 0.2404], ["N", 0.5, 0.3333, 0.2404], ["N", 0.6667, 0.6667, 0.2404], ["N", 0.8333, 1.0, 0.2404], ["N", 0.6667, 0.1667, 0.2404], ["N", 0.8333, 0.5, 0.2404], ["N", 0.0, 0.8333, 0.2404], ["N", 1.0, 0.3333, 0.2404], ["H", 0.3333, 1.0, 0.2626], ["H", 0.1667, 0.1667, 0.2626], ["H", 0.3333, 0.5, 0.2626], ["H", 0.5, 0.8333, 0.2626], ["H", 0.6667, 0.6667, 0.2626], ["H", 0.6667, 0.1667, 0.2626], ["H", 0.8333, 0.5, 0.2626], ["H", 0.0, 0.8333, 0.2626], ["H", 1.0, 0.3333, 0.2626], ["Al", 0.7874, 0.9832, 0.6735], ["O", 0.1815, 0.5038, 0.6943], ["O", 0.1203, 0.027, 0.8292], ["O", 0.1704, 0.1666, 0.7293], ["O", 0.8574, 0.5384, 0.6842], ["O", 0.7969, 0.1479, 0.9599], ["O", 0.2375, 0.4967, 0.9049], ["O", 0.3539, 0.6644, 0.9575], ["Al", 0.9181, 0.8862, 0.7345], ["O", 0.7599, 0.0305, 0.8688], ["B", 0.1624, 0.8122, 0.8881], ["B", 0.6817, 0.0439, 0.9476], ["O", 0.9565, 0.4643, 0.7299], ["B", 0.6684, 0.6616, 0.9589], ["O", 0.0144, 0.8149, 0.7257], ["Al", 0.4486, 0.4143, 0.6766], ["B", 0.0396, 0.1448, 0.7355], ["O", 0.9417, 0.5849, 0.8267], ["O", 0.9054, 0.6061, 0.7628], ["O", 0.1775, 0.4384, 0.7522], ["O", 0.2951, 0.6313, 0.6522], ["O", 0.9108, 0.0218, 0.8268], ["B", 0.9992, 0.9802, 0.6762], ["B", 0.424, 0.794, 0.8312], ["O", 0.6672, 0.5413, 0.8525], ["Al", 0.5264, 0.4113, 0.7783], ["O", 0.2272, 0.2269, 0.9112], ["B", 0.2087, 0.5014, 0.6642], ["O", 0.7051, 0.0525, 0.8028], ["O", 0.1552, 0.7947, 0.8069], ["Al", 0.5903, 0.9611, 0.8855], ["O", 0.9849, 0.2148, 0.7202], ["Al", 0.065, 0.3923, 0.7213], ["O", 0.8795, 0.527, 0.9181], ["O", 0.2026, 0.728, 0.7448], ["O", 0.5537, 0.2095, 0.9649], ["B", 0.4978, 0.2093, 0.8163], ["O", 0.6507, 0.3734, 0.7516], ["O", 0.6509, 0.7926, 0.8124], ["O", 0.7271, 0.5568, 0.6447], ["Al", 0.041, 0.6485, 0.9306], ["O", 0.4581, 0.7847, 0.9015], ["O", 0.3385, 0.0459, 0.9395], ["O", 0.3874, 0.6599, 0.7299], ["O", 0.9497, 0.0025, 0.6505], ["O", 0.3782, 0.4273, 0.7081], ["O", 0.5355, 0.8938, 0.8461], ["O", 0.1048, 0.8269, 0.6484], ["O", 0.416, 0.8182, 0.7996], ["O", 0.5116, 0.5764, 0.6549], ["Al", 0.6778, 0.1762, 0.6665], ["Al", 0.7762, 0.2303, 0.8099], ["O", 0.585, 0.0507, 0.748], ["O", 0.8011, 0.1322, 0.6541], ["O", 0.666, 0.8292, 0.6515], ["Al", 0.2296, 0.3408, 0.8857], ["O", 0.8773, 0.3243, 0.8988], ["O", 0.1623, 0.3745, 0.652], ["Al", 0.8048, 0.6265, 0.8307], ["O", 0.5025, 0.5572, 0.769], ["B", 0.309, 0.2217, 0.735], ["Al", 0.8851, 0.2124, 0.8745], ["B", 0.4237, 0.1659, 0.9539], ["O", 0.6356, 0.7725, 0.9598], ["O", 0.115, 0.7896, 0.9594], ["B", 0.732, 0.4717, 0.6672], ["Al", 0.2013, 0.2142, 0.9468], ["Al", 0.1544, 0.9419, 0.9386], ["O", 0.6167, 0.7228, 0.6966], ["O", 0.1784, 0.3498, 0.9613], ["O", 0.8061, 0.7021, 0.9616], ["O", 0.7187, 0.5738, 0.7932], ["Al", 0.2625, 0.6847, 0.7097], ["Al", 0.2318, 0.9591, 0.8306], ["B", 0.991, 0.5808, 0.6747], ["Al", 0.5692, 0.2944, 0.7178], ["O", 0.0691, 0.5291, 0.9557], ["O", 0.5489, 0.9615, 0.9622], ["Al", 0.3612, 0.4877, 0.742], ["O", 0.889, 0.336, 0.7811], ["O", 0.8953, 0.9416, 0.6972], ["B", 0.8119, 0.6455, 0.771], ["Al", 0.5818, 0.9447, 0.7781], ["O", 0.3542, 0.2365, 0.9652], ["Al", 0.0278, 0.6708, 0.73], ["O", 0.524, 0.0143, 0.6553], ["O", 0.1295, 0.3116, 0.8051], ["O", 0.6687, 0.3393, 0.9004], ["O", 0.4161, 0.8414, 0.6947], ["O", 0.3659, 0.3167, 0.7577], ["B", 0.9789, 0.944, 0.8278], ["Al", 0.7208, 0.949, 0.8321], ["B", 0.6414, 0.0757, 0.7214], ["O", 0.1725, 0.6965, 0.899], ["B", 0.5707, 0.2234, 0.8844], ["O", 0.0986, 0.6712, 0.6938], ["O", 0.5556, 0.0952, 0.8884], ["O", 0.0817, 0.8381, 0.9076], ["Al", 0.8305, 0.4203, 0.7574], ["O", 0.3924, 0.1839, 0.72], ["O", 0.5598, 0.529, 0.9619], ["O", 0.6076, 0.4121, 0.6877], ["O", 0.895, 0.2583, 0.837], ["O", 0.3827, 0.3066, 0.6457], ["O", 0.3938, 0.0734, 0.8155], ["B", 0.5959, 0.7036, 0.6679], ["Al", 0.0322, 0.205, 0.8319], ["B", 0.8089, 0.396, 0.9059], ["O", 0.1278, 0.0026, 0.6808], ["O", 0.7937, 0.7471, 0.7585], ["O", 0.2231, 0.8781, 0.8638], ["O", 0.1218, 0.5789, 0.7973], ["O", 0.4726, 0.3253, 0.8129], ["O", 0.6156, 0.8371, 0.7555], ["Al", 0.5484, 0.802, 0.719], ["O", 0.9545, 0.0353, 0.7529], ["Al", 0.5131, 0.8072, 0.9391], ["O", 0.4908, 0.2452, 0.865], ["B", 0.4142, 0.9339, 0.6753], ["B", 0.0613, 0.6489, 0.8129], ["Al", 0.5019, 0.4001, 0.8518], ["B", 0.178, 0.9246, 0.6686], ["Al", 0.3032, 0.6573, 0.8838], ["O", 0.3191, 0.6833, 0.8452], ["O", 0.3644, 0.4212, 0.8621], ["O", 0.0137, 0.5244, 0.6508], ["Al", 0.6393, 0.7219, 0.7792], ["Al", 0.0808, 0.4068, 0.7852], ["O", 0.7053, 0.3307, 0.6509], ["O", 0.0606, 0.2408, 0.8699], ["O", 0.6514, 0.1905, 0.7049], ["O", 0.6365, 0.254, 0.8121], ["Al", 0.248, 0.7431, 0.7818], ["O", 0.6782, 0.9904, 0.7056], ["O", 0.9075, 0.805, 0.8278], ["O", 0.6716, 0.9738, 0.9226], ["O", 0.3125, 0.9647, 0.6751], ["Al", 0.2082, 0.5053, 0.9427], ["O", 0.0832, 0.035, 0.9586]]}, "definitions": "The barrier for holes is the channel's valence edge less the insulator's, and that for electrons is the insulator's conduction edge less the channel's. By our own rule, the glass's valence edge passes over one filled level for every 20 anions, which in oxides usually puts it 0.2 to 0.7 eV under the highest, and with nitrogen can put it further. Its conduction edge passes over up to as many empty levels that are spread over fewer than ten atoms.", "run_times": ["r²SCAN and HSE06 on the channel's crystal (4 atoms): 11 s on 16 vCPUs (Intel Xeon).", "melt, quench and vibrations of the glass with PET-MAD, 6 runs (125 atoms): 1,230 to 2,895 s each on 4 vCPUs (AMD EPYC, Intel Xeon).", "r²SCAN relaxation of the glass in the DFT code, 6 runs (125 atoms): 151 to 278 s each on 16 vCPUs (AMD EPYC).", "levels of the glass in the DFT code, once with HSE06 and twice with dielectric-dependent PBE0, 6 runs (125 atoms): 172 to 465 s each on 16 vCPUs (AMD EPYC, Intel Xeon).", "melt and quench of the insulator on the channel with PET-MAD, 10 runs (307 atoms): 776 to 2,250 s each on 16 vCPUs (AMD EPYC, Intel Xeon).", "r²SCAN relaxation of the stack in the DFT code, 10 runs (397 atoms): 310 to 923 s each on 16 vCPUs (AMD EPYC)."]}